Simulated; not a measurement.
{"formula": "Mg4SnSb", "space_group": "P4/mmm", "property": "Mössbauer parameters", "of": {"nucleus": "121Sb"}, "method": {"name": "r²SCAN", "program": "dft", "known_error": "In our tests its isomer shifts missed 16 measured ones by 0.5 mm/s on average, and its quadrupole couplings missed 83 measured ones of various elements, three of them Sb's, by 10% in the median."}, "notes": ["The parameters are for atoms at rest. Velocities are for the γ ray of 37.13 keV. The coupling is eQVzz, for the ground level's tabulated quadrupole moment Q of −543 mb (Stone, IAEA, INDC(NDS)-0833, 2021).", "The isomer shift is against InSb, from the density at the nucleus by a straight line that is fitted to the measured shifts of 16 sites. In our tests that line put InSb itself at +0.47 mm/s, and not at zero. How well it ranks similar crystals hasn't been tested.", "Spin–orbit coupling is left out, which can move the gradients at and beside Sn and Sb. In our tests it moved some heavy elements' by next to nothing, and Bi's in Bi₂Se₃ by over half."], "values": {"sites": {"Sb": {"isomer_shift_mm_per_s": 0.89, "quadrupole_coupling_mm_per_s": 0.31, "Vzz_1e21_V_per_m2": -0.7, "asymmetry": 0, "Vzz_axis": "along c"}}}, "structure": {"cell": {"a": 4.807, "c": 6.805}, "sites": [["Mg", "4i", 0, 0.5, 0.242], ["Sn", "1a", 0, 0, 0], ["Sb", "1d", 0.5, 0.5, 0.5]], "relaxed_in": "r²SCAN", "starting_structure": "a calculated one from the Alexandria database"}, "ground_state": {"method": "r²SCAN", "program": "dft", "energy_above_hull_meV_per_atom": 101, "magnetic_order": "none"}, "notes_on_the_results": {"notes": ["By Löwdin's projections, Sb's valence shell holds 1.81 s and 4.91 p electrons, of which the p orbital along the axis of Vzz holds 1.64 electrons, and the two across it 1.64 each on average. These counts move charge from anions to cations, so they compare only between sites with like neighbours, and to about 0.03 electron. In our tests an imbalance of under 0.2 electron followed the gradient poorly. In a few test crystals an s electron was worth about −19 mm/s of shift, and a p electron +1."]}, "run_times": {"this_property": ["r²SCAN single point with electric field gradients (6 atoms, 2,592 k-points): 11 s on 16 vCPUs (AMD EPYC).", "r²SCAN single point with electric field gradients (6 atoms, 1,210 k-points): 16 s on 4 vCPUs (AMD EPYC).", "r²SCAN single point (6 atoms, 500 k-points): 12 s on 4 vCPUs (AMD EPYC).", "Together these used 4.8 vCPU-minutes."]}}